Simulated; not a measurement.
{"formula": "BaSnSb2", "space_group": "I4/mcm", "property": "electric field gradients and quadrupole couplings", "method": {"name": "r²SCAN+rVV10", "program": "dft", "known_error": "In our tests on 74 crystals, 83 quadrupole couplings of various elements lay typically 10% from the measured ones, and within 25% four times in five, though small ones can be far off."}, "notes": ["The gradients are for atoms at rest. Vzz is the tensor's principal value of largest size. A coupling is the size of eQVzz/h, for the isotope's tabulated quadrupole moment Q (Stone, IAEA, INDC(NDS)-0833, 2021).", "Spin–orbit coupling is left out, which can move the gradients at and beside Sn and Sb. In our tests it moved some heavy elements' by next to nothing, and Bi's in Bi₂Se₃ by over half."], "caution": "Some of these results are doubtful; see the notes after them.", "values": {"sites": {"Ba": {"Vzz_1e21_V_per_m2": 7.53, "asymmetry": 0.0, "isotope": "137Ba", "quadrupole_coupling_size_MHz": 43.0, "highest_NQR_line_MHz": 21.5}, "Sn": {"Vzz_1e21_V_per_m2": -0.52, "asymmetry": 0.0}, "Sb": {"Vzz_1e21_V_per_m2": -37.8, "asymmetry": 0.43, "Vzz_axis": "at right angles to c", "isotope": "121Sb", "quadrupole_coupling_size_MHz": 496, "highest_NQR_line_MHz": 144}}}, "structure": {"cell": {"a": 8.455, "c": 7.487}, "sites": [["Ba", "4a", 0, 0, 0.25], ["Sn", "4b", 0, 0.5, 0.25], ["Sb", "8h", 0.1828, 0.6828, 0]], "relaxed_in": "r²SCAN+rVV10", "starting_structure": "a calculated one from the Alexandria database"}, "ground_state": {"method": "r²SCAN+rVV10", "program": "dft", "energy_above_hull_meV_per_atom": 7, "magnetic_order": "none"}, "notes_on_the_results": {"notes": ["By Löwdin's projections, Sb's p orbital along the axis of Vzz holds 1.45 electrons, and the two across it 1.06 each on average. These counts move charge from anions to cations, so they compare only between sites with like neighbours, and to about 0.03 electron. In our tests such counts followed large changes of a gradient, but not always those of about 10%.", "At Ba and Sn, a coarser mesh of k-points may change the gradient by up to a quarter, or by 0.04 × 10²¹ V/m² where it is small."]}, "run_times": {"this_property": ["r²SCAN+rVV10 single point with electric field gradients, 2 runs (8 atoms): 10 s (9×9×9 k-mesh) and 23 s (1,536 k-points) on 16 vCPUs (AMD EPYC).", "r²SCAN+rVV10 single point (8 atoms, 7×7×7 k-mesh): 27 s on 4 vCPUs (AMD EPYC).", "Together these used 11 vCPU-minutes."]}}